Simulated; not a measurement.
{"formula": "Sr2PdZnAl6", "space_group": "R-3", "property": "optical response and colour of a metal", "method": {"name": "r²SCAN", "program": "dft", "known_error": "In our tests on 21 metals, its reflectance near 633 nm missed the measured one by 4 percentage points in the median, but by 19 to 28 in copper, TiN and AuAl₂, and in an earlier test by 38 in VN."}, "notes": ["The spectrum is that of independent particles, without local fields or spin–orbit coupling. The free electrons' damping isn't calculated, but taken as 0.1 eV. The transitions between bands are smeared by 0.1 eV, and their lifetimes, which would smooth peaks and dips, are left out.", "A reflectance is a flat surface's at normal incidence, and the colour is that of its mirror reflection in daylight. They and ε are means over polarisations. The film is free-standing and has that mean ε, and the sunlight is AM1.5G. The sphere is far smaller than the wavelength, and a value for a range is a mean over photon energy. The dip is the lowest clear local minimum from 390 to 750 nm, and its place is only rough.", "The lowest plasmon is taken as the first energy at which ε₁ rises through zero with an ε₂ under 2, or under 5 if that zero is sharp. The strongest peak of energy loss can lie far higher. Over 8 eV ε₁ often grazes zero, so the plasmon can be many eV wide, and another zero could have counted. Its energy hasn't been tested against measurement."], "structure": {"cell": {"a": 6.611, "c": 17.317}, "sites": [["Sr", "6c", 0, 0, 0.1902], ["Pd", "3a", 0, 0, 0], ["Zn", "3b", 0, 0, 0.5], ["Al", "18f", 0.0552, 0.2548, 0.6267]], "relaxed_in": "r²SCAN", "starting_structure": "a calculated one from the Alexandria database"}, "values": {"unscreened_plasma_energy_of_free_electrons_eV": 3.36, "least_unscreened_plasma_energy_over_polarisations_eV": 3.1, "polarisation_of_plasmon_and_onset": "across c", "lowest_plasmon_eV": 12.05, "interband_onset_eV": null, "reflectance_percent": {"450 nm": 60, "550 nm": 59, "633 nm": 59, "650 nm": 59}, "permittivity_at_633_nm": {"ε1": -3.1, "ε2": 26}, "dip_in_reflectance": {"wavelength_nm": 500, "reflectance_percent": 58}, "interband_ε2": {"0.5 eV": 44, "0.75 eV": 41, "1 eV": 38, "1.25 eV": 39, "1.5 eV": 34, "2 eV": 25, "3 eV": 16, "5 eV": 4.0}, "plasmonic_quality_−ε1/ε2_at_633_nm": 0.12, "colour_CIELAB": {"L*": 81, "a*": 1, "b*": 0, "C*": 1}, "sunlight_absorbed_by_an_opaque_piece_percent": 39, "daylight_through_a_10_nm_film_percent": 19, "width_of_hyperbolic_range_eV": 0.0, "absorption_of_a_small_sphere_in_water_um2_per_um3": {"400 to 700 nm": 13, "700 to 1350 nm": 4.1}, "mean_interband_ε2_from_800_to_2500_nm": 39}, "ground_state": {"method": "r²SCAN", "program": "dft", "energy_above_hull_meV_per_atom": 93, "magnetic_order": "none"}, "notes_on_the_results": {"notes": ["The free electrons' plasma energy is 3.36 eV (3.5 across c and 3.1 along c). The plasmon is given for light polarised across c, where the crystal conducts best. That polarisation's ε₁ first rises through zero at 0.54 eV, but with an ε₂ of 47 that is too damped to count as a plasmon. The lowest zero that is sharp, or has little loss, is the plasmon at 12.05 eV.", "For light polarised across c, the ε₂ of the transitions between bands is already over 1 at 0.3 eV, the lowest energy that is looked at, so no onset is given. A clear window, in which it stays under 1 just above the plasmon, is looked for only where the plasmon lies under 5 eV.", "At 633 nm, depending on the polarisation, it reflects 62% across c and 55% along c, a contrast of 7 points.", "The absorption of a small sphere of it in water has no strong, clear peak between 0.5 and 5 eV, but rises to 127 μm² per μm³ by 5 eV. The sphere's plasmon needs ε₁ near −3.5 and a small ε₂.", "From 0.55 eV to 0.94 eV, ε₁ is negative for one polarisation and positive for another, and that is the widest of several such stretches. But to count as hyperbolic it has to be larger in size than ε₂ in both, and no such range is 0.05 eV wide. Within that stretch it comes nearest at 0.84 eV, where ε is 13 + 41i across c and −3.5 + 40i along c."]}, "run_times": {"this_property": ["r²SCAN single point with independent-particle optics (10 atoms, 320 k-points, 113 bands, k·p interpolation between the k-points): 65 s on 4 vCPUs (AMD EPYC)."]}}